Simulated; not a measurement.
{"formula": "La2NiGe2", "space_group": "C2/m", "property": "magnetic ground state among collinear orders", "method": {"name": "r²SCAN", "program": "dft", "known_error": "On metals with no moment on V to Ni or in an f shell in our tests, it told rightly whether a magnet has a net moment or is an antiferromagnet in 4 of 7, gave moments to 7 of 18 that have no magnetic order, and made weak magnets' moments several times too large. Its competing phases and elements may have used any of our builds. Put on one zero, their energies agreed within 0.13 meV per atom in nine of ten, but about one magnetic run in fifty ended in another state."}, "notes": ["The moments are spins alone, and a site's is that within a sphere whose radius is about 0.4 of its atom's shortest bond.", "A label such as La2 counts that element's sites, in the structure's order.", "The polarisation is averaged over about 0.1 eV."], "caution": "Some of these results are doubtful; see the notes after them.", "values": {"magnetic_order": "ferromagnetic", "kind_of_order_is_decided_in_this_method": false, "net_moment_μB_per_formula_unit": 0.45, "magnetisation_T": 0.045, "site_moments_μB": {"La2": 0.12}, "spin_polarisation_at_fermi_level_percent": 38, "list_of_orders": [{"order": "parallel spins", "energy_meV_per_magnetic_atom": 0}, {"order": "no moments", "energy_meV_per_magnetic_atom": 15.6}]}, "structure": {"cell": {"a": 11.44, "b": 4.278, "c": 10.601, "beta": 117.74}, "sites": [["La", "4i", -0.0071, 0, 0.1578], ["La", "4i", 0.192, 0, 0.6095], ["Ni", "4i", 0.288, 0, 0.1583], ["Ge", "4i", 0.3159, 0, 0.9357], ["Ge", "4i", 0.4959, 0, 0.6231]], "relaxed_in": "r²SCAN", "starting_structure": "a guess, made by putting other elements into a structure that a learned potential had relaxed, and scaling its cell"}, "ground_state": {"method": "r²SCAN", "program": "dft", "energy_above_hull_meV_per_atom": 54}, "notes_on_the_results": {"notes": ["By their coarse meshes of k-points, the list's energies can be several meV off.", "Another structure of this formula, one from Alexandria in space group C2/m too but with its atoms arranged differently, lies 30 meV per atom below the crystal.", "The magnetic order is undecided, since the lowest states are too close to rank with confidence. One of them has no moments, and the values are for another. DFT often gives a metal weak moments that the real one lacks, so this one's may not be real.", "No state is clearly lower than this one, of those found from seven collinear starts. The list's distances and energies, per magnetic atom, are from rougher runs with fewer k-points, on the structure relaxed from parallel spins. With the two compared states relaxed and with the full k-points, the best other state lies 3.2 meV per magnetic atom higher. Most of the moment lies outside the spheres of the atoms that count as magnetic, so these energies aren't couplings between those atoms' spins. One rougher run, whose opposed spins are slight within the atomic spheres, ended 2.7 meV per magnetic atom above parallel spins, and isn't counted among the other states. The atoms that count as magnetic here are half of the La."]}}